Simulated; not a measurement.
{"formula": "ScAgGe", "space_group": "P-6m2", "property": "orbital make-up of the electronic states", "method": {"name": "r²SCAN, with Löwdin's projections of the states", "program": "our DFT code", "known_error": "In our tests on 61 crystals, our DFT code and VASP agreed within 0.05 eV on a centre and 1 point on a share nine times in ten, but another choice of orbitals often changes a share by 10 to 60% of itself, and typically moves a centre by 0.1 eV, or by 0.3 for an early metal's d and 0.7 for a metal's p."}, "notes": ["Our DFT code projects the states on free atoms' orbitals, made orthogonal by Löwdin's method, and our own script averages over energy, so counts and shares are approximate.", "A shell's centre is the mean energy of the middle 80% of its filled states, over all its element's atoms, and its marks are the means around their 10% and 90% points. Its count includes its share of the bonds, so a formally empty shell has one too.", "Energies are from the Fermi level, and states are counted down to −12 eV, or −17 for Sc 3d, Ge 4s and Ge 4p. A shell may have gaps between its marks, so its centre is a mean and needn't be a level. Weight in a distant band can pull a mark far out, and the centre too.", "Densities of states are of both spins, and are converged to about 5%, except beside narrow peaks and in dips. Those at the Fermi level are averaged over about 0.1 eV, so beside a steep edge they take in its tail.", "The rest of the states lies in shells that aren't named, such as most elements' outer s, or in no orbital, as between the atoms. Most metals' empty p shells aren't projected on, so their neighbours' counts and shares take in part of that weight.", "The d shell of Sc is wide enough to take in part of the neighbours' states, so its weight in the filled states and at the Fermi level can be too high."], "values": {"filled_shells": {"Sc 3d": {"electrons_per_atom": 1.9, "centre_eV": -2.39, "lower_mark_eV": -6.8, "upper_mark_eV": -0.6}, "Ag 4d": {"electrons_per_atom": 9.7, "centre_eV": -5.97, "lower_mark_eV": -6.6, "upper_mark_eV": -4.7}, "Ge 4s": {"electrons_per_atom": 1.5, "centre_eV": -9.37, "lower_mark_eV": -10.9, "upper_mark_eV": -4.1}, "Ge 4p": {"electrons_per_atom": 3.3, "centre_eV": -3.45, "lower_mark_eV": -6.6, "upper_mark_eV": -1.3}}, "states_at_the_fermi_level_per_eV_per_atom": 0.15, "mean_states_per_eV_per_atom_in_ranges_from_the_fermi_level": {"−1.5 to 0 eV": 0.32, "−0.3 to 0 eV": 0.07, "0 to 0.3 eV": 0.55, "0 to 1.5 eV": 0.76}, "shares_at_the_fermi_level_percent": {"Sc 3d": 69, "Ge 4p": 14, "Ag 4d": 7, "Ge 4s": 1, "the rest": 9}, "states_at_the_fermi_level_per_eV_per_atom_of_its_element": {"Sc 3d": 0.32, "Ag 4d": 0.033, "Ge 4s": 0.004, "Ge 4p": 0.064}}, "structure": {"cell": {"a": 4.342, "c": 6.892}, "sites": [["Sc", "1a", 0, 0, 0], ["Sc", "1b", 0, 0, 0.5], ["Ag", "2h", "1/3", "2/3", 0.205], ["Ge", "2i", "2/3", "1/3", 0.298]], "relaxed_in": "r²SCAN", "starting_structure": "a guess, made by putting other elements into a known structure and scaling its cell"}, "ground_state": {"method": "r²SCAN", "program": "our DFT code", "energy_above_hull_meV_per_atom": 120, "magnetic_order": "none"}, "notes_on_the_results": {"notes": ["Within 1.5 eV of the Fermi level the density of states, per eV and atom and averaged over about 0.1 eV, is highest (1.17) at +1.30 eV. Within 1.5 eV of the Fermi level it is lowest (0.061) at −0.15 eV.", "The remaining notes are on the crystal's structure and ground state.", "The crystal lies 120 meV per atom above another structure of this formula, one from the Materials Project in space group P-62m."]}, "run_times": {"this_property": ["Our DFT code, r²SCAN single point with density of states (6 atoms, 500 k-points, 3,240-point k-mesh for the density of states): 34 s on 4 vCPUs (AMD EPYC)."]}}